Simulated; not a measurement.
{"formula": "AgGaCr2O8", "space_group": "P-3", "property": "lattice thermal conductivity", "of": {"temperature_K": 300}, "method": {"name": "harmonic phonons by finite displacements in r²SCAN", "program": "Our DFT code for the forces and phonopy 4.13 for the interpolation, with our own scripts for the force constants and sums", "known_error": "In our tests of r²SCAN, 11 of 136 crystals with a measured structure had an imaginary mode, and in 7 crystals whose lowest mode was at 20i to 73i cm⁻¹, VASP's lay within 9 cm⁻¹ of it."}, "notes": ["The remaining notes are on the crystal's structure and ground state.", "The gap in r²SCAN is typically 20 to 30% too narrow, by our tests."], "caution": "Some of these results are doubtful; see the notes after them.", "structure": {"cell": {"a": 5.405, "c": 6.358}, "sites": [["Ag", "1a", 0, 0, 0], ["Ga", "1b", 0, 0, 0.5], ["Cr", "2d", "1/3", "2/3", 0.2324], ["O", "2d", "1/3", "2/3", 0.9832], ["O", "6g", 0.1434, 0.33, 0.3134]], "relaxed_in": "r²SCAN", "starting_structure": "a calculated one from the Alexandria database"}, "values": {"conductivity_W_per_m_K": null}, "ground_state": {"method": "r²SCAN", "program": "our DFT code", "energy_above_hull_meV_per_atom": 22, "magnetic_order": "none"}, "notes_on_the_results": {"notes": ["No conductivity was calculated, since the Boltzmann equation needs every phonon to be real.", "There are imaginary modes at 4 of the 4 wavevectors that were calculated. The lowest calculated mode is 89i cm⁻¹ at Γ. It has 92% of its kinetic energy on O. O moves furthest. So the crystal would distort at 0 K, unless zero-point motion prevents it. Heat can make such a structure stable, which harmonic phonons can't show."]}, "run_times": {"this_property": ["Our DFT code, r²SCAN single point, 15 runs (12 atoms, 144 k-points): 22 to 59 s each on 4 vCPUs (Intel Xeon), summing to 12 min.", "Our DFT code, r²SCAN single point, 45 runs (24 atoms, 72 k-points): 8 to 33 s each on 16 vCPUs, summing to 16 min.", "Our DFT code, r²SCAN DFPT permittivity and Born charges with their ground state (12 atoms, 5×5×5 k-mesh, further k-points of its own for the field's response): 12 s on 16 vCPUs (Intel Xeon).", "phonopy, phonon spectrum and thermal properties from given force constants (12 atoms): 16 s on 4 vCPUs (Intel Xeon).", "phonopy, phonon density of states from given force constants (12 atoms): 7 s on 4 vCPUs (Intel Xeon).", "Together these used 5.1 vCPU-hours."]}}